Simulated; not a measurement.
{"what": "Modifying a surface, as before an etch: added F, on Ir(111), with a quarter layer of O in fcc hollows (2×2)", "coverage": "16 F atoms in the cell, which is 15.7 per nm², or 1 for each (1×1) cell of the unreconstructed face", "series": "The coverage changes, through 4, 8, 12, 16 and 24 in the cell.", "method": "Plane-wave PAW DFT in our DFT code, with a smooth cutoff centred on 570 eV, a shifted 3×3 mesh, a dipole correction, and Gaussian smearing of 0.2 eV, extrapolated to zero. Slabs and gases were relaxed in r²SCAN+rVV10. RPBE and rev-vdW-DF2 are single points on the r²SCAN+rVV10 structures and lattice, and of those only rev-vdW-DF2 has dispersion. The cell keeps the untreated lattice, so a modified layer can be strained. Energies have no zero-point, thermal or spin–orbit terms, and none is a barrier. Each slab's energy had a search for lower electronic states, spin-polarised ones included. Each gas is the lowest of a few shapes, in each functional's own lowest spin, which needn't be the measured ground state.", "starting_surface": "Ir₆₄O₄, over 101.8 Å². The slab was cut from the bulk crystal, with 4 atomic layers. The lowest 2 are held at the bulk's places.", "search": "Basin hopping with short anneals, on the learned potentials PET-MAD-XS and PET-MAD-S (1.6), which have no spin, tried 19,073 structures, with the added atoms on the surface, in its bonds and beneath it. From the lowest, 400 more were tried on another learned potential. The lowest structures with other added elements were also tried here, first on a learned potential. The surface's own atoms could move, but none was added or lost. A structure didn't count if a molecule had come off, if two like added atoms had bonded, if one lay among the held atoms, or if it stood over 6 Å above the starting top. DFT calculated 20 of them and relaxed 10, with PET-MAD-S choosing the optimiser's steps. DFT ranked them without spin, apart from the few that had a search for lower states, and then tried 14 of the others again with spin. The lowest in this cell needn't be the real surface's form, nor one that it can reach.", "known_errors": "This kind's check against measurements passed for structures, and missed for energies and levels. In r²SCAN+rVV10, 25 bond lengths of adatoms on metals, Si and Ge were off by a mean 1.3% (0.03 Å), and the commonest site was right in all 30 layers, though for I on Ni(100) the lowest structure was a rebuilt one, and not the measured overlayer. It overbound H, O, Cl and I on metals by a mean 12% of the bond to the free atom (0.41 eV in 14 cases, against a mark of 8%), and by 28% in the four with a halogen. On those 14, rev-vdW-DF2 erred by 12% and RPBE by 5%. They take the lowest calculated coverage, which can be below the measured one. In r²SCAN+rVV10, eight changes of a work function, ionisation energy or electron affinity were off by a mean 38% (0.51 eV, against a mark of 25%), and 11 of 12 measured signs were right. The largest error was 87% (2.6 eV), for O on diamond, where the search found a rebuilt layer that the real surface needn't have. Against nine measured enthalpies of reactions among main-group gases, the bare electronic energies were off by a mean 2% (0.16 eV) in r²SCAN+rVV10, 8% in RPBE, 5% in rev-vdW-DF2 and 2% in HSE06. Against four of tungsten's fluorides, which also lack spin–orbit coupling, r²SCAN+rVV10 overbound by a mean 7% (0.9 eV). Removal energies haven't been checked against measurements, and aren't etch rates. They can jump by several eV between coverages, with how well the hole heals. Of about 1,600 whose remaining atoms another calculation also reached, a fifth were over 10% lower with the rest in its lowest known form. RPBE's removal energies can be far below the others'. In one test each on Si, TiN and HfO₂, relaxing the slabs in RPBE at its own volume raised them by 1, 5 and 19% (up to 0.65 eV), which closed under a fifth of that difference. A second search, twice as hard and from another seed, ended over 0.05 eV a cell above or below the first in 3 of 78 plain overlayers, and in 33 of 76 rebuilt layers. Those 33 differed by a median 3% of the mean reaction energy (0.04 eV), and four by over 10%. On the same structures and one k-point, VASP differed from our DFT code by a mean 0.7% in both 173 reaction energies (0.01 eV) and 100 removal energies (0.03 eV). Lower structures can still have been missed. A rebuilt layer's shift of levels depends on the structure that its search ended in, which all the methods share. In 76 such layers a second search moved it by a mean 22% (0.24 eV) in r²SCAN+rVV10, and by up to 2 eV, with a change of sign. It moved 78 plain overlayers' shifts by a mean 4%, and seven of those by 0.05 to 0.5 eV.", "lowest_structure_in_r²SCAN+rVV10": "Back bonds broken in the cell: 23. Added atoms that lie beneath a neighbour: 4. The starting surface's adsorbed O counts among its own atoms, so an O's hop to another site also breaks back bonds. Atoms other than H, N, O, S and halogens that lie over 1.2 Å from the starting places that they best match: 2 Ir (up to 6.4 Å; 2 lifted by over 1.5 Å, and at most 3.2). New bonds among the surface's own atoms: 3 Ir–O.", "reaction_energies_eV (negative is downhill)": [{"reaction": "1/2 F₂(g) → F(surface)", "mean_from_the_starting_surface": {"r²SCAN+rVV10": -2.21, "RPBE": -1.75, "rev-vdW-DF2": -2.02}, "methods_on_its_sign": "they agree", "mean_from_12_to_16_in_the_cell": {"r²SCAN+rVV10": -1.92, "RPBE": -1.52, "rev-vdW-DF2": -1.67}}, {"reaction": "F(g) → F(surface)", "mean_from_the_starting_surface": {"r²SCAN+rVV10": -3.07, "RPBE": -2.73, "rev-vdW-DF2": -3.19}, "methods_on_its_sign": "they agree"}, {"reaction": "HF(g) → F(surface) + 1/2 H₂(g)", "mean_from_the_starting_surface": {"r²SCAN+rVV10": 0.6, "RPBE": 0.95, "rev-vdW-DF2": 0.69}, "methods_on_its_sign": "they agree"}], "taking_off_an_atom": {"about": "The energy to take one atom of the surface into the gas, alone or with ligands from within 5 Å. PET-MAD-S ranked up to 12 unlike atoms that have enough within that reach, mostly with only their own and the nearest others, and DFT relaxed what the easiest of those left behind. That had no further search, so each value is an upper bound on its reaction's energy in this cell. A lone atom was taken from a modified site. Bonds and moves are net changes, since a like atom can drop into the hole. Only these products were tried.", "from_the_starting_surface": [{"leaves_as": "Ir(g)", "its_unpaired_electrons_in_r²SCAN+rVV10": 3, "energy_eV": {"r²SCAN+rVV10": 8.62, "RPBE": 7.22, "rev-vdW-DF2": 8.6}, "methods_on_the_sign": "they agree", "bonds_cut": {"Ir–Ir": 9}, "atoms_tried": 2, "largest_move_of_the_rest_Å": 0.04}]}, "the_modified_layer": {"about": "All in r²SCAN+rVV10, as means over each group. For the surface's own atoms, two numbers are the values before and after the modification. Bonds are judged by distance. A back bond joins two of the starting surface's atoms, other than H and terminal groups, and counts as broken once it's 25% longer or another atom has gone into it. ICOHP (more negative for a stronger covalent bond, and not a bond energy) and the bond order ICOBI come from our DFT code's own, still provisional projection, and compare only between bonds of the same elements. Bader's charges are left out where their basins are in doubt. Löwdin's depend on the projection, and show only trends.", "added_atoms": [{"atoms": "10 F, bonded to 1 Ir", "height_over_those_Å": 1.25, "Bader_charge_e": -0.5, "Löwdin_charge_e": -0.41, "F–Ir": {"length_Å": 1.878, "range_Å": [1.85, 1.96], "ICOHP_eV": -4.62, "ICOBI": 0.57}}, {"atoms": "4 F, bonded to 2 Ir, with at least one of those over 0.6 Å above it", "height_over_those_Å": 0.47, "Bader_charge_e": -0.58, "Löwdin_charge_e": -0.46, "F–Ir": {"length_Å": 2.045, "range_Å": [2.0, 2.09], "ICOHP_eV": -2.64, "ICOBI": 0.28}}, {"atoms": "2 F, bonded to 2 Ir", "height_over_those_Å": 1.18, "Bader_charge_e": -0.55, "Löwdin_charge_e": -0.45, "F–Ir": {"length_Å": 2.071, "range_Å": [2.03, 2.09], "ICOHP_eV": -2.27, "ICOBI": 0.25}}], "lowest_and_highest_added_atom_over_the_starting_top_Å": [-0.77, 3.02], "mean_distance_to_the_nearest_like_added_atom_Å": {"F": 2.6}, "the_surface's_atoms": [{"atoms": "8 Ir, bonded to 1 F of the added atoms", "rise_Å": -0.04, "Bader_charge_e": [0.16, 0.43], "change_of_Löwdin_charge_e": 0.23, "back_bonds_an_atom": {"before": 9.8, "kept": 8.6, "broken": 1.1}, "kept_back_bonds": {"to": "Ir, O", "length_Å": [2.687, 2.663], "ICOHP_eV": [-1.5, -1.58], "ICOBI": [0.261, 0.279]}}, {"atoms": "2 Ir, bonded to 2 F of the added atoms", "rise_Å": -0.04, "Bader_charge_e": [0.23, 0.61], "change_of_Löwdin_charge_e": 0.34, "back_bonds_an_atom": {"before": 10.0, "kept": 7.5, "broken": 2.5}, "kept_back_bonds": {"to": "Ir", "length_Å": [2.732, 2.699], "ICOHP_eV": [-1.33, -1.55], "ICOBI": [0.243, 0.285]}}, {"atoms": "2 lifted Ir, bonded to 5 F of the added atoms", "rise_Å": 3.16, "Bader_charge_e": [0.09, 2.41], "change_of_Löwdin_charge_e": 1.83, "size_of_the_Hirshfeld_moment_μB": [0, 0.93], "back_bonds_an_atom": {"before": 9.5, "kept": 0.0, "broken": 9.5, "new": {"O": 1.0}}}], "broken_back_bonds_in_the_cell": 23, "the_cell's_net_and_summed_absolute_moments_μB": {"after": [0.06, 3.9]}}, "levels_eV": {"work_function_before_and_after": {"r²SCAN+rVV10": [5.76, 8.34], "RPBE": [5.43, 7.83], "rev-vdW-DF2": [5.85, 8.18]}, "its_change": {"r²SCAN+rVV10": 2.58, "RPBE": 2.4, "rev-vdW-DF2": 2.34}}, "other_structures": {"others_that_r²SCAN+rVV10_relaxed_to_within_0.01_to_0.2_eV_a_cell": 5}, "structure": {"about": "Relaxed in r²SCAN+rVV10, in Cartesian Å, and without its 32 deepest atoms.", "cell": [[10.844, 0.0, 0.0], [-5.422, 9.391, 0.0], [0.0, 0.0, 27.0]], "added": ["F 6.79 5.36 12.85", "F -1.39 5.29 12.85", "F 1.24 5.19 12.81", "F -0.20 2.95 12.80", "F 5.59 3.02 12.80", "F 4.16 5.26 12.78", "F 5.42 6.25 10.65", "F 0.02 6.15 10.64", "F 1.32 3.65 10.64", "F 4.11 3.69 10.62", "F 2.72 5.88 10.50", "F -3.91 8.64 10.45", "F -2.65 6.33 10.43", "F 6.78 1.02 10.12", "F 2.46 8.07 9.47", "F -0.06 8.13 9.06"], "others": ["Ir -0.12 4.49 11.76", "Ir 5.52 4.56 11.76", "O 6.71 3.93 10.51", "O -1.30 3.87 10.50", "O 9.57 0.86 9.88", "O 4.01 0.98 9.76", "Ir 5.43 1.56 8.63", "Ir 8.13 1.57 8.62", "Ir 2.69 6.17 8.62", "Ir 6.76 3.90 8.60", "Ir -1.34 3.92 8.60", "Ir 4.17 8.69 8.59", "Ir 5.41 6.29 8.59", "Ir 2.66 1.53 8.58", "Ir -0.03 6.24 8.57", "Ir 0.08 1.55 8.56", "Ir -4.04 8.58 8.55", "Ir 1.36 3.86 8.55", "Ir 4.05 3.92 8.55", "Ir -2.72 6.26 8.54", "Ir 4.03 7.05 6.46", "Ir 1.34 7.04 6.44", "Ir -4.05 7.03 6.44", "Ir -1.36 7.04 6.43", "Ir 2.70 4.71 6.43", "Ir -2.69 9.37 6.42", "Ir 8.13 4.69 6.42", "Ir 9.46 2.34 6.42", "Ir 5.43 4.69 6.42", "Ir -0.02 4.69 6.42", "Ir 6.78 2.33 6.41", "Ir 4.09 2.32 6.40", "Ir 2.69 9.38 6.38", "Ir 1.35 2.34 6.38", "Ir 0.00 9.39 6.38", "Ir 5.44 9.36 6.38"]}, "run_times": ["r²SCAN+rVV10 relaxation of the starting surface in our DFT code, with other functionals' single points (68 atoms): 1,548 s on 16 vCPUs (AMD EPYC).", "r²SCAN+rVV10 relaxations of a gas in our DFT code, with other functionals' single points, 8 runs (1 to 7 atoms): 29 to 2,190 s each on 8 vCPUs (AMD EPYC).", "relaxations with the treatment undone, on the learned potential PET-MAD-S (1.6): 26 s on 32 vCPUs (Intel Xeon).", "r²SCAN+rVV10 relaxations of the surfaces that products leave behind, in our DFT code, with other functionals' single points, 3 runs (67 to 80 atoms): 1,244 to 17,420 s each on 32 vCPUs (AMD EPYC, AMD EPYC 9755).", "basin hopping on the learned potentials PET-MAD-XS and PET-MAD-S (1.6), 2 runs (84 atoms): 1,456 to 1,575 s each on 16 vCPUs (AMD EPYC, Intel Xeon).", "random changes to structures, with no calculation, 2 runs: 4 to 5 s each on 4 vCPUs (AMD EPYC, Intel Xeon).", "relaxations with a learned potential, and not DFT, 3 runs (84 atoms): 1 to 30 s each on one shared H100.", "r²SCAN+rVV10 relaxations of a coverage's candidates in our DFT code, with other functionals' single points, 2 runs (84 atoms): 4,450 to 22,529 s each on 32 vCPUs (AMD EPYC, Intel Xeon)."]}